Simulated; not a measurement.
{"series": "A free film of a compound in the phase monoclinic (P2₁/c) with (110) faces, 16 layers of cations thick, at its crystal's own lattice, bare", "what_changes": "the compound", "about": "These values are gathered from the members' own records, and the series may have further members that aren't given here. A pair of members is compared in the methods that have both. The methods disagree on it if two put it in opposite orders, each by more than any stated margin, and it's otherwise too close to tell if one is within that margin. Signs are counted likewise. A percentage is null where the mean size is within the margin. Agreement between methods doesn't show that they're right.", "quantities": [{"quantity": "the mean surface energy of its two faces, in J/m²", "methods_and_checks": ["Single points, in VASP unless another code is named, on r²SCAN+rVV10 structures that the learned potential PET-MAD searched, at 0 K with static nuclei. One-shot HSE06 is HSE06's energy and levels on r²SCAN+rVV10's orbitals, without self-consistency. r²SCAN+rVV10's bare surface energies, as means over Wulff shapes, against 17 measured on oxides, nearly all by calorimetry on powders: 28% off on average (our mark is 25%), and 7 are too large in size; the changes between them are 79% off (mark 50%), and 37 of 49 go the right way. This missed our marks. The measurements disagree too: monoclinic ZrO2 has 3.45 J/m² by its heat of solution (Radha et al., 2009), and 1.93 by that of adsorbing water (Drazin and Castro, 2015). r²SCAN+rVV10's shifts of the outer atoms, against 18 from diffraction on TiO2, Al2O3, MgO and ZnO: 64% off on average (our mark is 40%), and 12 are too large in size; 16 of 18 have the right sign. This missed our marks. A search with twice the effort, from another seed, found a lower form, by over 0.02 J/m², in 0 of 40 bare films that keep their phase. The largest gain was 0.00 J/m², or 0% of their mean surface energy. The records give the forms so found, but a film with no such start may have missed as much."], "members": [{"member": "HfO2", "r²SCAN+rVV10": 1.903, "r²SCAN": 1.664, "PBEsol": 1.531, "LDA": 1.72, "one-shot HSE06": 1.517}, {"member": "ZrO2", "r²SCAN+rVV10": 1.715, "r²SCAN": 1.494, "PBEsol": 1.374, "LDA": 1.565, "one-shot HSE06": 1.374}, {"member": "Hf0.5Zr0.5O2", "r²SCAN+rVV10": 1.807, "r²SCAN": 1.577, "PBEsol": 1.453, "LDA": 1.643, "one-shot HSE06": 1.445}], "agreement": {"margin": 0.02, "all methods": {"on_each_member's_sign": {"agree": 3, "disagree": 0}, "on_each_pair's_order": {"agree": 3, "disagree": 0}}, "r²SCAN against r²SCAN+rVV10": {"on_each_member's_sign": {"agree": 3, "disagree": 0}, "on_each_pair's_order": {"agree": 3, "disagree": 0}, "mean_difference": -0.23, "mean_absolute_difference_as_percent_of_the_mean_size": 12.7, "mean_absolute_difference_in_changes_between_members_as_percent_of_their_mean_size": 9.6}, "PBEsol against r²SCAN+rVV10": {"on_each_member's_sign": {"agree": 3, "disagree": 0}, "on_each_pair's_order": {"agree": 3, "disagree": 0}, "mean_difference": -0.356, "mean_absolute_difference_as_percent_of_the_mean_size": 19.7, "mean_absolute_difference_in_changes_between_members_as_percent_of_their_mean_size": 16.5}, "LDA against r²SCAN+rVV10": {"on_each_member's_sign": {"agree": 3, "disagree": 0}, "on_each_pair's_order": {"agree": 3, "disagree": 0}, "mean_difference": -0.166, "mean_absolute_difference_as_percent_of_the_mean_size": 9.2, "mean_absolute_difference_in_changes_between_members_as_percent_of_their_mean_size": 17.6}, "one-shot HSE06 against r²SCAN+rVV10": {"on_each_member's_sign": {"agree": 3, "disagree": 0}, "on_each_pair's_order": {"agree": 3, "disagree": 0}, "mean_difference": -0.363, "mean_absolute_difference_as_percent_of_the_mean_size": 20.1, "mean_absolute_difference_in_changes_between_members_as_percent_of_their_mean_size": 23.9}}}, {"quantity": "the film's energy over the compound's usual crystal, in meV per cation", "methods_and_checks": ["Single points, in VASP unless another code is named, on r²SCAN+rVV10 structures that the learned potential PET-MAD searched, at 0 K with static nuclei. One-shot HSE06 is HSE06's energy and levels on r²SCAN+rVV10's orbitals, without self-consistency. r²SCAN+rVV10's bare surface energies, as means over Wulff shapes, against 17 measured on oxides, nearly all by calorimetry on powders: 28% off on average (our mark is 25%), and 7 are too large in size; the changes between them are 79% off (mark 50%), and 37 of 49 go the right way. This missed our marks. The measurements disagree too: monoclinic ZrO2 has 3.45 J/m² by its heat of solution (Radha et al., 2009), and 1.93 by that of adsorbing water (Drazin and Castro, 2015). r²SCAN+rVV10's shifts of the outer atoms, against 18 from diffraction on TiO2, Al2O3, MgO and ZnO: 64% off on average (our mark is 40%), and 12 are too large in size; 16 of 18 have the right sign. This missed our marks. A search with twice the effort, from another seed, found a lower form, by over 0.02 J/m², in 0 of 40 bare films that keep their phase. The largest gain was 0.00 J/m², or 0% of their mean surface energy. The records give the forms so found, but a film with no such start may have missed as much."], "members": [{"member": "HfO2", "r²SCAN+rVV10": 281.1, "r²SCAN": 245.8, "PBEsol": 226.2, "LDA": 254.1, "one-shot HSE06": 224.2}, {"member": "ZrO2", "r²SCAN+rVV10": 257.9, "r²SCAN": 224.5, "PBEsol": 206.5, "LDA": 235.2, "one-shot HSE06": 206.5}, {"member": "Hf0.5Zr0.5O2", "r²SCAN+rVV10": 269.7, "r²SCAN": 235.3, "PBEsol": 216.6, "LDA": 245.1, "one-shot HSE06": 215.4}], "agreement": {"margin": 3.0, "all methods": {"on_each_member's_sign": {"agree": 3, "disagree": 0}, "on_each_pair's_order": {"agree": 3, "disagree": 0}}, "r²SCAN against r²SCAN+rVV10": {"on_each_member's_sign": {"agree": 3, "disagree": 0}, "on_each_pair's_order": {"agree": 3, "disagree": 0}, "mean_difference": -34.4, "mean_absolute_difference_as_percent_of_the_mean_size": 12.7, "mean_absolute_difference_in_changes_between_members_as_percent_of_their_mean_size": 8.2}, "PBEsol against r²SCAN+rVV10": {"on_each_member's_sign": {"agree": 3, "disagree": 0}, "on_each_pair's_order": {"agree": 3, "disagree": 0}, "mean_difference": -53.1, "mean_absolute_difference_as_percent_of_the_mean_size": 19.7, "mean_absolute_difference_in_changes_between_members_as_percent_of_their_mean_size": 15.1}, "LDA against r²SCAN+rVV10": {"on_each_member's_sign": {"agree": 3, "disagree": 0}, "on_each_pair's_order": {"agree": 3, "disagree": 0}, "mean_difference": -24.8, "mean_absolute_difference_as_percent_of_the_mean_size": 9.2, "mean_absolute_difference_in_changes_between_members_as_percent_of_their_mean_size": 18.5}, "one-shot HSE06 against r²SCAN+rVV10": {"on_each_member's_sign": {"agree": 3, "disagree": 0}, "on_each_pair's_order": {"agree": 3, "disagree": 0}, "mean_difference": -54.2, "mean_absolute_difference_as_percent_of_the_mean_size": 20.1, "mean_absolute_difference_in_changes_between_members_as_percent_of_their_mean_size": 23.7}}}, {"quantity": "the film's gap, in eV", "methods_and_checks": ["Single points, in VASP unless another code is named, on r²SCAN+rVV10 structures that the learned potential PET-MAD searched, at 0 K with static nuclei. One-shot HSE06 is HSE06's energy and levels on r²SCAN+rVV10's orbitals, without self-consistency. The crystals' ionisation energies in HSE06, one-shot or self-consistent, against 9 from photoemission on oxides and GaN: 7% off on average (our mark is 10%), and 3 are too large in size; the changes between them are 71% off (mark 50%), and 24 of 27 go the right way. This missed our marks. A search with twice the effort, from another seed, found a lower form, by over 0.02 J/m², in 0 of 40 bare films that keep their phase. The largest gain was 0.00 J/m², or 0% of their mean surface energy. The records give the forms so found, but a film with no such start may have missed as much. One-shot gaps are wider than self-consistent ones by 10% in TiO2, 32% in CeO2, and within 5% of them in our other compounds that had both."], "members": [{"member": "HfO2", "r²SCAN+rVV10": 4.31, "one-shot HSE06": 5.32}, {"member": "ZrO2", "r²SCAN+rVV10": 4.11, "one-shot HSE06": 5.29}, {"member": "Hf0.5Zr0.5O2", "r²SCAN+rVV10": 4.0, "one-shot HSE06": 5.1}], "agreement": {"margin": 0.05, "one-shot HSE06 against r²SCAN+rVV10": {"on_each_member's_sign": {"agree": 3, "disagree": 0}, "on_each_pair's_order": {"agree": 2, "disagree": 0, "too_close_to_tell": 1}, "mean_difference": 1.1, "mean_absolute_difference_as_percent_of_the_mean_size": 26.5, "mean_absolute_difference_in_changes_between_members_as_percent_of_their_mean_size": 54.8}}}, {"quantity": "the crystal's ionisation energy through the film's faces, as their mean, in eV", "methods_and_checks": ["Single points, in VASP unless another code is named, on r²SCAN+rVV10 structures that the learned potential PET-MAD searched, at 0 K with static nuclei. One-shot HSE06 is HSE06's energy and levels on r²SCAN+rVV10's orbitals, without self-consistency. The crystals' ionisation energies in HSE06, one-shot or self-consistent, against 9 from photoemission on oxides and GaN: 7% off on average (our mark is 10%), and 3 are too large in size; the changes between them are 71% off (mark 50%), and 24 of 27 go the right way. This missed our marks. A search with twice the effort, from another seed, found a lower form, by over 0.02 J/m², in 0 of 40 bare films that keep their phase. The largest gain was 0.00 J/m², or 0% of their mean surface energy. The records give the forms so found, but a film with no such start may have missed as much. One-shot gaps are wider than self-consistent ones by 10% in TiO2, 32% in CeO2, and within 5% of them in our other compounds that had both."], "members": [{"member": "HfO2", "r²SCAN+rVV10": 6.21, "one-shot HSE06": 6.95}, {"member": "ZrO2", "r²SCAN+rVV10": 6.12, "one-shot HSE06": 6.85}, {"member": "Hf0.5Zr0.5O2", "r²SCAN+rVV10": 6.16, "one-shot HSE06": 6.89}], "agreement": {"margin": 0.05, "one-shot HSE06 against r²SCAN+rVV10": {"on_each_member's_sign": {"agree": 3, "disagree": 0}, "on_each_pair's_order": {"agree": 1, "disagree": 0, "too_close_to_tell": 2}, "mean_difference": 0.733, "mean_absolute_difference_as_percent_of_the_mean_size": 11.9, "mean_absolute_difference_in_changes_between_members_as_percent_of_their_mean_size": 11.1}}}, {"quantity": "the mean surface stress, in N/m", "methods_and_checks": ["Single points, in VASP unless another code is named, on r²SCAN+rVV10 structures that the learned potential PET-MAD searched, at 0 K with static nuclei. One-shot HSE06 is HSE06's energy and levels on r²SCAN+rVV10's orbitals, without self-consistency. It hasn't been checked against measurements. A search with twice the effort, from another seed, found a lower form, by over 0.02 J/m², in 0 of 40 bare films that keep their phase. The largest gain was 0.00 J/m², or 0% of their mean surface energy. The records give the forms so found, but a film with no such start may have missed as much."], "members": [{"member": "HfO2", "r²SCAN+rVV10": -0.33}, {"member": "ZrO2", "r²SCAN+rVV10": -0.53}, {"member": "Hf0.5Zr0.5O2", "r²SCAN+rVV10": -0.39}]}]}